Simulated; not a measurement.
{"formula": "TiSnO3", "space_group": "P2_1/m", "property": "point defect", "of": {"defect": "Nd on Sn's site"}, "method": {"name": "HSE06 supercell at one k-point, with the atoms held where r²SCAN+rVV10 left them after a search in PBEsol, and corrected for its size, with the 4f electrons of Nd held in the core, as many as Nd³⁺ has", "program": "VASP 6.6.1, with our DFT code for the band gap and the permittivities, and pydefect 0.10.1 for the correction", "known_error": "This sort of defect wasn't checked systematically, but donors' levels deeper than 0.1 eV were 0.3 eV from measured ones on average, and anion vacancies' 0.5 eV; any level at which the 4f shell of Nd gains or loses an electron is missing, and so is any charge that needs one."}, "notes": ["Charges from +1 to −1 were calculated, in a supercell of 60 atoms whose images lie 9.6 Å apart. There, at one mean-value k-point, away from Γ, VASP relaxed eight defect structures with PBEsol, and then, with r²SCAN+rVV10, the best at each charge that the defect held. A relaxation stops, often at its first step in the second functional, once it is predicted to gain under 4 meV more in the first or 8 meV in the second, and that gain is counted. One that runs out of steps may have up to 50 meV left. The size correction (after Kumagai and Oba) uses a static permittivity of 11 to 38 by axis.", "Only the nearest neighbours are listed, so longer bonds may be left out.", "In such a compound of Ti, HSE06's gap may be too wide as well as too narrow, and the levels' depths err with it.", "The remaining notes are on the crystal's structure and ground state.", "The gap in r²SCAN+rVV10 is typically 20 to 30% too narrow, by our tests."], "caution": "Some of these results are doubtful; see the notes after them.", "structure": {"cell": {"a": 6.151, "b": 3.658, "c": 6.702, "beta": 111.4}, "sites": [["Ti", "2e", 0.0178, 0.25, 0.1936], ["Sn", "2e", 0.4196, 0.25, 0.7225], ["O", "2e", 0.0532, 0.25, 0.902], ["O", "2e", 0.3091, 0.25, 0.3865], ["O", "2e", 0.8059, 0.25, 0.3269]], "relaxed_in": "r²SCAN+rVV10", "starting_structure": "a calculated one from the Alexandria database"}, "values": {"host_band_gap_eV": 3.09, "stable_charges": [1, 0], "further_charges_may_be_stable": true, "transition_levels": [{"charges": "+1/0", "above_valence_band_eV": 2.36, "below_conduction_band_eV": 0.73}]}, "ground_state": {"method": "r²SCAN+rVV10", "program": "our DFT code", "energy_above_hull_meV_per_atom": 68, "magnetic_order": "none"}, "notes_on_the_results": {"notes": ["VASP then ran HSE06 on two of the defect's structures and on the perfect cell, with the atoms held. Those are the states that were stable in r²SCAN or might become so, and the hybrid hasn't tested any other charge. The valence-band top is the perfect cell's highest level, moved by r²SCAN's step from its k-point to the true top, and the gap of 3.1 eV is HSE06's by our DFT code. These values leave out spin–orbit coupling, which hardly changes the ground state's gap.", "As the Fermi level rises through the gap, the defect's charge goes from +1 to 0. (+1/0) lies 2.36 eV above the valence-band top and 0.73 eV below the conduction-band bottom. No negative state was found to be stable in the gap (but no starting structure put a second electron into the first one's distortion).", "Counting from the valence-band top, the study from r²SCAN+rVV10's energies, in the same gap, has (+1/0) at 2.45 eV. That study's energy at a charge of 0 isn't plain r²SCAN's, whose self-interaction tends to spread a carrier. The trapped electron's energy is taken from its orbital, as calculated in the same structure without that carrier.", "At a charge of +1, it has 6 O at 2.27 to 2.70 Å, where Sn had 5 O at 2.10 to 2.75 Å. At a charge of 0, with one unpaired electron and 88% of the atoms' spin on one Ti, it has 6 O at 2.25 to 2.63 Å, where Sn had 5 O at 2.10 to 2.75 Å.", "At a charge of +1, HSE06 leaves a force of 1.0 eV/Å, net of any in the perfect cell, on an atom, so that state might gain up to some tenths of an eV by relaxing. With self-interaction taken out, the study in r²SCAN traps an electron 0.63 eV from the conduction-band bottom, at a charge of 0. Methods can differ by half an eV or more on such a carrier, even on one structure.", "The 4f electrons of Nd are held in the core, so any band edge, level or trapping that they would bring is left out. At a charge of −1 the extra electrons spread widely from each of the search's usual starting structures that settled in PBEsol, whose conduction band lies too low. A DX centre isn't ruled out.", "The remaining notes are on the crystal's structure and ground state.", "Another structure of this formula, one from the Materials Project in space group R-3, lies 41 meV per atom below the crystal."]}, "run_times": {"this_property": ["Our DFT code, r²SCAN single point, 2 runs (10 atoms): 5 s (80 k-points) and 7 s (270 k-points) on 4 vCPUs (AMD EPYC).", "Our DFT code, r²SCAN single point with band energies, 2 runs (10 atoms, 80 k-points): 5 s (bands at 19 k-points) and 9 s (bands at 138 k-points) on 4 vCPUs (AMD EPYC).", "Our DFT code, HSE06 single point with band energies (10 atoms, 80 k-points, bands at 5 k-points): 61 s on 16 vCPUs (AMD EPYC).", "Our DFT code, r²SCAN single point with band energies (10 atoms, 128 k-points, bands at 4 k-points): 8 s on 4 vCPUs (AMD EPYC).", "Our DFT code, r²SCAN DFPT Γ-point phonons, permittivity and Born charges with their ground state (10 atoms, 96 k-points, further k-points of its own for the field's response): 33 s on 16 vCPUs (Intel Xeon).", "pydefect, finite-size charge corrections, 16 runs: 2 to 3 s each on 4 vCPUs, summing to 39 s.", "Its runs, timed or not, include those on the perfect crystal, and the semilocal search for the defect's structures."]}}